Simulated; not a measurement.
{"formula": "TaSe2S", "space_group": "Cmcm", "property": "relaxed structure and formation energy", "method": {"name": "r²SCAN+rVV10", "program": "dft", "known_error": "On layered crystals in our tests, it missed measured formation enthalpies by 0.08 eV per atom and volumes by 1.9% on average. Its competing phases and elements may have used any of our builds. Put on one zero, their energies agreed within 0.13 meV per atom in nine of ten, but about one magnetic run in fifty ended in another state."}, "notes": ["The values with spin–orbit coupling rest on a further run, with no atom moved. All the others leave it out.", "The hull is built from a list of measured and predicted phases of these elements, in the same method. Most of those were relaxed by a learned potential and then loosely by DFT, which in a few left the potential's cell as it was.", "In our tests the cohesive energies of 22 transition metals missed by 0.4 eV per atom on average, and a compound carries its elements' errors in proportion.", "The states at the Fermi level are averaged over about 0.1 eV.", "The formation energy is relative to bcc Ta, trigonal Se and orthorhombic S₈.", "Our list of phases has no other structure of this formula, so none was compared."], "values": {"formation_energy_eV_per_atom": -0.744, "energy_above_hull_meV_per_atom": 91, "cohesive_energy_eV_per_atom": 4.95, "band_gap_eV": 0.0, "states_at_fermi_level_per_eV_per_atom": 0.37, "unenhanced_sommerfeld_coefficient_mJ_per_K2_per_mol_of_atoms": 0.88, "density_g_per_cm3": 7.4, "volume_Å3_per_atom": 20.81, "magnetic_order": "none", "formation_energy_with_spin_orbit_eV_per_atom": -0.742, "band_gap_with_spin_orbit_eV": 0.0, "states_at_fermi_level_with_spin_orbit_per_eV_per_atom": 0.37, "dimensions_of_bonding": 2, "is_polar": false, "nearest_neighbours_Å": {"Ta–S": 2.42, "Ta–Se": 2.65}, "neighbours": {"Ta": "2 S at 2.42 Å and 6 Se (4 at 2.65 and 2 at 2.83 Å)", "Se": "3 Ta (2 at 2.65 and 1 at 2.83 Å) and 1 Se at 2.92 Å", "S": "2 Ta at 2.42 Å (87° apart)"}, "shortest_distances_of_other_pairs_Å": {"Ta–Ta": 3.34}, "lowest_mixture_of_other_formulas": [{"formula": "TaSe3", "space_group": "P2_1/m", "share_of_atoms": 0.5, "formation_energy_eV_per_atom": -0.762, "structure_is_from": "the Materials Project"}, {"formula": "TaS2", "space_group": "P6_3/mmc", "share_of_atoms": 0.375, "formation_energy_eV_per_atom": -1.209, "structure_is_from": "the Materials Project"}, {"formula": "Se", "share_of_atoms": 0.125}], "energy_above_that_mixture_meV_per_atom": 91}, "structure": {"cell": {"a": 3.342, "b": 12.319, "c": 8.089}, "sites": [["Ta", "4c", 0, 0.2374, 0.25], ["Se", "8f", 0, 0.1448, 0.5696], ["S", "4c", 0, 0.5951, 0.25]], "relaxed_in": "r²SCAN+rVV10", "before_relaxation": {"source": "a calculated one from the Alexandria database", "space_group": "Cmcm", "cell": {"a": 3.365, "b": 13.566, "c": 8.101}, "sites": [["Ta", "4c", 0, 0.2403, 0.25], ["Se", "8f", 0, 0.1513, 0.5692], ["S", "4c", 0, 0.6106, 0.25]]}}, "notes_on_the_results": {"notes": ["DFT reaches this structure both by itself and after a learned potential has taken the relaxation's first steps. No distortion of lower symmetry was looked for, except any that an order of spins or orbitals brings, so the crystal may be unstable against one.", "Through its 6 Se and 2 S, Ta shares faces with 2 Ta, and edges with 4 Ta.", "The strongest bonds, judged by their lengths, form layers, and the shortest contact between those is Se–S at 3.70 Å.", "No lower state came from starting with parallel or opposed spins."]}, "run_times": {"relaxation_and_ground_state": ["The learned potential PET-MAD, first guess at the structure, which DFT may not use (8 atoms): 11 s on 4 vCPUs (Intel Xeon).", "r²SCAN+rVV10 single point, 4 runs (8 atoms): from 9 s (81 k-points, spin-polarised) to 10 s (240 k-points, light settings) on 4 vCPUs (AMD EPYC), summing to 37 s.", "r²SCAN+rVV10 single point, 8 runs (spin-polarised, light settings): from 7 s (8 atoms, 270 k-points) to 19 s (16 atoms, 120 k-points) on 16 vCPUs (AMD EPYC), summing to 89 s.", "r²SCAN+rVV10 relaxation, 3 runs (8 atoms): from 8 s (120 k-points, 7 steps) to 18 s (480 k-points, 7 steps) on 16 vCPUs (AMD EPYC), summing to 44 s.", "r²SCAN+rVV10 relaxation (8 atoms, 80 k-points, 7 steps): 17 s on 4 vCPUs (AMD EPYC).", "r²SCAN+rVV10 single point with band energies (8 atoms, 288 k-points, bands at 242 k-points): 9 s on 16 vCPUs (AMD EPYC).", "r²SCAN+rVV10 single point with density of states (8 atoms, 108 k-points, 864-point k-mesh for the density of states): 8 s on 16 vCPUs (AMD EPYC).", "r²SCAN+rVV10+SOC single point with density of states (8 atoms, 108 k-points, 864-point k-mesh for the density of states): 22 s on 16 vCPUs (AMD EPYC).", "Together these used 50 vCPU-minutes."]}}